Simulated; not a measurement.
{"series": "A free film of ZrO2, 6 layers of cations thick, with 4 in each, at its crystal's own lattice, with 2 × (H2O taken up) on each face of the cell, doped with 1 × (1 Sr for Zr and 1 O vacancy) in the cell", "what_changes": "the phase and its face", "about": "These values are gathered from the members' own records, and the series may have further members that aren't given here. A pair of members is compared in the methods that have both. The methods disagree on it if two put it in opposite orders, each by more than any stated margin, and it's otherwise too close to tell if one is within that margin. Signs are counted likewise. A percentage is null where the mean size is within the margin. Agreement between methods doesn't show that they're right.", "quantities": [{"quantity": "the segregation energy from the middle to the top layer, in eV for each atom of the first-named dopant", "methods_and_checks": ["Single points, in VASP unless another code is named, on r²SCAN+rVV10 structures that the learned potential PET-MAD searched, at 0 K with static nuclei. One-shot HSE06 is HSE06's energy and levels on r²SCAN+rVV10's orbitals, without self-consistency. Each member is in the lowest form that was found to keep its phase and its dopants' depth, and their sites in those needn't be alike. r²SCAN+rVV10's segregation energies, against 4 estimated from annealed surfaces (Y in ZrO2 and Al2O3, Ca in MgO and Mg in Al2O3): 143% off on average (our mark is 50%), and 3 are too large in size; 4 of 4 have the right sign. This missed our marks. Their trends across dopants, and the solution energies, are unchecked. A search with twice the effort, from another seed, found a lower form, by over 0.05 eV a cell, in 3 of 35 of the dopants' depths that keep their phase. The largest gain was 1.05 eV a cell, or 70% of their mean solution energy."], "members": [{"member": "monoclinic (P2₁/c), (-111)", "note": "Its record lists doubts.", "r²SCAN+rVV10": -2.15, "r²SCAN": -2.061, "PBEsol": -1.902, "LDA": -2.054, "one-shot HSE06": -2.032}, {"member": "tetragonal (P4₂/nmc), (101)", "note": "Its record lists doubts. With the dopants in the middle, the bonds of a face's layer change by 0.34 Å, though the film passes our mark, so the values that count from it include that rearrangement.", "r²SCAN+rVV10": -1.995, "r²SCAN": -1.858, "PBEsol": -1.749, "LDA": -1.939, "one-shot HSE06": -1.746}], "agreement": {"margin": 0.03, "all methods": {"on_each_member's_sign": {"agree": 2, "disagree": 0}, "on_each_pair's_order": {"agree": 1, "disagree": 0}}, "r²SCAN against r²SCAN+rVV10": {"on_each_member's_sign": {"agree": 2, "disagree": 0}, "on_each_pair's_order": {"agree": 1, "disagree": 0}, "mean_difference": 0.113, "mean_absolute_difference_as_percent_of_the_mean_size": 5.5, "mean_absolute_difference_in_changes_between_members_as_percent_of_their_mean_size": 31.0}, "PBEsol against r²SCAN+rVV10": {"on_each_member's_sign": {"agree": 2, "disagree": 0}, "on_each_pair's_order": {"agree": 1, "disagree": 0}, "mean_difference": 0.247, "mean_absolute_difference_as_percent_of_the_mean_size": 11.9, "mean_absolute_difference_in_changes_between_members_as_percent_of_their_mean_size": 1.3}, "LDA against r²SCAN+rVV10": {"on_each_member's_sign": {"agree": 2, "disagree": 0}, "on_each_pair's_order": {"agree": 1, "disagree": 0}, "mean_difference": 0.076, "mean_absolute_difference_as_percent_of_the_mean_size": 3.7, "mean_absolute_difference_in_changes_between_members_as_percent_of_their_mean_size": 25.8}, "one-shot HSE06 against r²SCAN+rVV10": {"on_each_member's_sign": {"agree": 2, "disagree": 0}, "on_each_pair's_order": {"agree": 1, "disagree": 0}, "mean_difference": 0.183, "mean_absolute_difference_as_percent_of_the_mean_size": 8.9, "mean_absolute_difference_in_changes_between_members_as_percent_of_their_mean_size": 84.5}}}, {"quantity": "the segregation energy from the middle to the second layer, in eV for each atom of the first-named dopant", "methods_and_checks": ["Single points, in VASP unless another code is named, on r²SCAN+rVV10 structures that the learned potential PET-MAD searched, at 0 K with static nuclei. One-shot HSE06 is HSE06's energy and levels on r²SCAN+rVV10's orbitals, without self-consistency. Each member is in the lowest form that was found to keep its phase and its dopants' depth, and their sites in those needn't be alike. r²SCAN+rVV10's segregation energies, against 4 estimated from annealed surfaces (Y in ZrO2 and Al2O3, Ca in MgO and Mg in Al2O3): 143% off on average (our mark is 50%), and 3 are too large in size; 4 of 4 have the right sign. This missed our marks. Their trends across dopants, and the solution energies, are unchecked. A search with twice the effort, from another seed, found a lower form, by over 0.05 eV a cell, in 3 of 35 of the dopants' depths that keep their phase. The largest gain was 1.05 eV a cell, or 70% of their mean solution energy."], "members": [{"member": "monoclinic (P2₁/c), (-111)", "note": "Its record lists doubts.", "r²SCAN+rVV10": -0.211, "r²SCAN": -0.181, "PBEsol": -0.249, "LDA": -0.334, "one-shot HSE06": -0.228}, {"member": "tetragonal (P4₂/nmc), (101)", "note": "Its record lists doubts. With the dopants in the middle, the bonds of a face's layer change by 0.34 Å, though the film passes our mark, so the values that count from it include that rearrangement.", "r²SCAN+rVV10": -0.926, "r²SCAN": -0.813, "PBEsol": -0.952, "LDA": -1.225, "one-shot HSE06": -0.797}], "agreement": {"margin": 0.03, "all methods": {"on_each_member's_sign": {"agree": 2, "disagree": 0}, "on_each_pair's_order": {"agree": 1, "disagree": 0}}, "r²SCAN against r²SCAN+rVV10": {"on_each_member's_sign": {"agree": 2, "disagree": 0}, "on_each_pair's_order": {"agree": 1, "disagree": 0}, "mean_difference": 0.0715, "mean_absolute_difference_as_percent_of_the_mean_size": 12.6, "mean_absolute_difference_in_changes_between_members_as_percent_of_their_mean_size": 11.6}, "PBEsol against r²SCAN+rVV10": {"on_each_member's_sign": {"agree": 2, "disagree": 0}, "on_each_pair's_order": {"agree": 1, "disagree": 0}, "mean_difference": -0.032, "mean_absolute_difference_as_percent_of_the_mean_size": 5.6, "mean_absolute_difference_in_changes_between_members_as_percent_of_their_mean_size": 1.7}, "LDA against r²SCAN+rVV10": {"on_each_member's_sign": {"agree": 2, "disagree": 0}, "on_each_pair's_order": {"agree": 1, "disagree": 0}, "mean_difference": -0.211, "mean_absolute_difference_as_percent_of_the_mean_size": 37.1, "mean_absolute_difference_in_changes_between_members_as_percent_of_their_mean_size": 24.6}, "one-shot HSE06 against r²SCAN+rVV10": {"on_each_member's_sign": {"agree": 2, "disagree": 0}, "on_each_pair's_order": {"agree": 1, "disagree": 0}, "mean_difference": 0.056, "mean_absolute_difference_as_percent_of_the_mean_size": 12.8, "mean_absolute_difference_in_changes_between_members_as_percent_of_their_mean_size": 20.4}}}, {"quantity": "the segregation energy from the second to the top layer, in eV for each atom of the first-named dopant", "methods_and_checks": ["Single points, in VASP unless another code is named, on r²SCAN+rVV10 structures that the learned potential PET-MAD searched, at 0 K with static nuclei. One-shot HSE06 is HSE06's energy and levels on r²SCAN+rVV10's orbitals, without self-consistency. Each member is in the lowest form that was found to keep its phase and its dopants' depth, and their sites in those needn't be alike. r²SCAN+rVV10's segregation energies, against 4 estimated from annealed surfaces (Y in ZrO2 and Al2O3, Ca in MgO and Mg in Al2O3): 143% off on average (our mark is 50%), and 3 are too large in size; 4 of 4 have the right sign. This missed our marks. Their trends across dopants, and the solution energies, are unchecked. A search with twice the effort, from another seed, found a lower form, by over 0.05 eV a cell, in 3 of 35 of the dopants' depths that keep their phase. The largest gain was 1.05 eV a cell, or 70% of their mean solution energy."], "members": [{"member": "monoclinic (P2₁/c), (-111)", "note": "Its record lists doubts.", "r²SCAN+rVV10": -1.94, "r²SCAN": -1.881, "PBEsol": -1.654, "LDA": -1.72, "one-shot HSE06": -1.804}, {"member": "tetragonal (P4₂/nmc), (101)", "note": "Its record lists doubts. With the dopants in the middle, the bonds of a face's layer change by 0.34 Å, though the film passes our mark, so the values that count from it include that rearrangement.", "r²SCAN+rVV10": -1.069, "r²SCAN": -1.045, "PBEsol": -0.797, "LDA": -0.714, "one-shot HSE06": -0.949}], "agreement": {"margin": 0.03, "all methods": {"on_each_member's_sign": {"agree": 2, "disagree": 0}, "on_each_pair's_order": {"agree": 1, "disagree": 0}}, "r²SCAN against r²SCAN+rVV10": {"on_each_member's_sign": {"agree": 2, "disagree": 0}, "on_each_pair's_order": {"agree": 1, "disagree": 0}, "mean_difference": 0.0415, "mean_absolute_difference_as_percent_of_the_mean_size": 2.8, "mean_absolute_difference_in_changes_between_members_as_percent_of_their_mean_size": 4.0}, "PBEsol against r²SCAN+rVV10": {"on_each_member's_sign": {"agree": 2, "disagree": 0}, "on_each_pair's_order": {"agree": 1, "disagree": 0}, "mean_difference": 0.279, "mean_absolute_difference_as_percent_of_the_mean_size": 18.5, "mean_absolute_difference_in_changes_between_members_as_percent_of_their_mean_size": 1.6}, "LDA against r²SCAN+rVV10": {"on_each_member's_sign": {"agree": 2, "disagree": 0}, "on_each_pair's_order": {"agree": 1, "disagree": 0}, "mean_difference": 0.287, "mean_absolute_difference_as_percent_of_the_mean_size": 19.1, "mean_absolute_difference_in_changes_between_members_as_percent_of_their_mean_size": 15.5}, "one-shot HSE06 against r²SCAN+rVV10": {"on_each_member's_sign": {"agree": 2, "disagree": 0}, "on_each_pair's_order": {"agree": 1, "disagree": 0}, "mean_difference": 0.128, "mean_absolute_difference_as_percent_of_the_mean_size": 8.5, "mean_absolute_difference_in_changes_between_members_as_percent_of_their_mean_size": 1.8}}}, {"quantity": "the solution energy in the middle, against the dopants' and the host's own compounds, in eV for each atom of the first-named dopant", "methods_and_checks": ["Single points, in VASP unless another code is named, on r²SCAN+rVV10 structures that the learned potential PET-MAD searched, at 0 K with static nuclei. One-shot HSE06 is HSE06's energy and levels on r²SCAN+rVV10's orbitals, without self-consistency. Each member is in the lowest form that was found to keep its phase and its dopants' depth, and their sites in those needn't be alike. r²SCAN+rVV10's segregation energies, against 4 estimated from annealed surfaces (Y in ZrO2 and Al2O3, Ca in MgO and Mg in Al2O3): 143% off on average (our mark is 50%), and 3 are too large in size; 4 of 4 have the right sign. This missed our marks. Their trends across dopants, and the solution energies, are unchecked. A search with twice the effort, from another seed, found a lower form, by over 0.05 eV a cell, in 3 of 35 of the dopants' depths that keep their phase. The largest gain was 1.05 eV a cell, or 70% of their mean solution energy."], "members": [{"member": "monoclinic (P2₁/c), (-111)", "note": "Its record lists doubts.", "r²SCAN+rVV10": 1.513, "r²SCAN": 1.464, "PBEsol": 1.371, "LDA": 1.415, "one-shot HSE06": 1.451}, {"member": "tetragonal (P4₂/nmc), (101)", "note": "Its record lists doubts. With the dopants in the middle, the bonds of a face's layer change by 0.34 Å, though the film passes our mark, so the values that count from it include that rearrangement.", "r²SCAN+rVV10": 0.575, "r²SCAN": 0.487, "PBEsol": 0.299, "LDA": 0.264, "one-shot HSE06": 0.303}], "agreement": {"margin": 0.03, "all methods": {"on_each_member's_sign": {"agree": 2, "disagree": 0}, "on_each_pair's_order": {"agree": 1, "disagree": 0}}, "r²SCAN against r²SCAN+rVV10": {"on_each_member's_sign": {"agree": 2, "disagree": 0}, "on_each_pair's_order": {"agree": 1, "disagree": 0}, "mean_difference": -0.0685, "mean_absolute_difference_as_percent_of_the_mean_size": 6.6, "mean_absolute_difference_in_changes_between_members_as_percent_of_their_mean_size": 4.2}, "PBEsol against r²SCAN+rVV10": {"on_each_member's_sign": {"agree": 2, "disagree": 0}, "on_each_pair's_order": {"agree": 1, "disagree": 0}, "mean_difference": -0.209, "mean_absolute_difference_as_percent_of_the_mean_size": 20.0, "mean_absolute_difference_in_changes_between_members_as_percent_of_their_mean_size": 14.3}, "LDA against r²SCAN+rVV10": {"on_each_member's_sign": {"agree": 2, "disagree": 0}, "on_each_pair's_order": {"agree": 1, "disagree": 0}, "mean_difference": -0.204, "mean_absolute_difference_as_percent_of_the_mean_size": 19.6, "mean_absolute_difference_in_changes_between_members_as_percent_of_their_mean_size": 22.7}, "one-shot HSE06 against r²SCAN+rVV10": {"on_each_member's_sign": {"agree": 2, "disagree": 0}, "on_each_pair's_order": {"agree": 1, "disagree": 0}, "mean_difference": -0.167, "mean_absolute_difference_as_percent_of_the_mean_size": 16.0, "mean_absolute_difference_in_changes_between_members_as_percent_of_their_mean_size": 22.4}}}, {"quantity": "the solution energy in the top layer, against the dopants' and the host's own compounds, in eV for each atom of the first-named dopant", "methods_and_checks": ["Single points, in VASP unless another code is named, on r²SCAN+rVV10 structures that the learned potential PET-MAD searched, at 0 K with static nuclei. One-shot HSE06 is HSE06's energy and levels on r²SCAN+rVV10's orbitals, without self-consistency. Each member is in the lowest form that was found to keep its phase and its dopants' depth, and their sites in those needn't be alike. r²SCAN+rVV10's segregation energies, against 4 estimated from annealed surfaces (Y in ZrO2 and Al2O3, Ca in MgO and Mg in Al2O3): 143% off on average (our mark is 50%), and 3 are too large in size; 4 of 4 have the right sign. This missed our marks. Their trends across dopants, and the solution energies, are unchecked. A search with twice the effort, from another seed, found a lower form, by over 0.05 eV a cell, in 3 of 35 of the dopants' depths that keep their phase. The largest gain was 1.05 eV a cell, or 70% of their mean solution energy."], "members": [{"member": "monoclinic (P2₁/c), (-111)", "note": "Its record lists doubts.", "r²SCAN+rVV10": -0.637, "r²SCAN": -0.597, "PBEsol": -0.531, "LDA": -0.639, "one-shot HSE06": -0.581}, {"member": "tetragonal (P4₂/nmc), (101)", "note": "Its record lists doubts. With the dopants in the middle, the bonds of a face's layer change by 0.34 Å, though the film passes our mark, so the values that count from it include that rearrangement.", "r²SCAN+rVV10": -1.42, "r²SCAN": -1.372, "PBEsol": -1.45, "LDA": -1.675, "one-shot HSE06": -1.443}], "agreement": {"margin": 0.03, "all methods": {"on_each_member's_sign": {"agree": 2, "disagree": 0}, "on_each_pair's_order": {"agree": 1, "disagree": 0}}, "r²SCAN against r²SCAN+rVV10": {"on_each_member's_sign": {"agree": 2, "disagree": 0}, "on_each_pair's_order": {"agree": 1, "disagree": 0}, "mean_difference": 0.044, "mean_absolute_difference_as_percent_of_the_mean_size": 4.3, "mean_absolute_difference_in_changes_between_members_as_percent_of_their_mean_size": 1.0}, "PBEsol against r²SCAN+rVV10": {"on_each_member's_sign": {"agree": 2, "disagree": 0}, "on_each_pair's_order": {"agree": 1, "disagree": 0}, "mean_difference": 0.038, "mean_absolute_difference_as_percent_of_the_mean_size": 6.6, "mean_absolute_difference_in_changes_between_members_as_percent_of_their_mean_size": 17.4}, "LDA against r²SCAN+rVV10": {"on_each_member's_sign": {"agree": 2, "disagree": 0}, "on_each_pair's_order": {"agree": 1, "disagree": 0}, "mean_difference": -0.129, "mean_absolute_difference_as_percent_of_the_mean_size": 12.5, "mean_absolute_difference_in_changes_between_members_as_percent_of_their_mean_size": 32.3}, "one-shot HSE06 against r²SCAN+rVV10": {"on_each_member's_sign": {"agree": 2, "disagree": 0}, "on_each_pair's_order": {"agree": 1, "disagree": 0}, "mean_difference": 0.0165, "mean_absolute_difference_as_percent_of_the_mean_size": 3.8, "mean_absolute_difference_in_changes_between_members_as_percent_of_their_mean_size": 10.1}}}, {"quantity": "the change in the top's vacuum level over the bottom's, with the dopants in the top layer, in eV", "methods_and_checks": ["Single points, in VASP unless another code is named, on r²SCAN+rVV10 structures that the learned potential PET-MAD searched, at 0 K with static nuclei. One-shot HSE06 is HSE06's energy and levels on r²SCAN+rVV10's orbitals, without self-consistency. Each member is in the lowest form that was found to keep its phase and its dopants' depth, and their sites in those needn't be alike. It hasn't been checked against measurements. A search with twice the effort, from another seed, found a lower form, by over 0.05 eV a cell, in 3 of 35 of the dopants' depths that keep their phase. The largest gain was 1.05 eV a cell, or 70% of their mean solution energy. With hydrogen on the faces, the levels depend on which of several nearly tied arrangements is lowest. In 33 of our first 94 watered films with several forms, those within 0.1 eV of each other differed by over 0.5 eV in the vacuum's step, and by up to 1.9 eV, or 30% of an ionisation energy. A doped film often has several nearly tied forms, and which is lowest can change the vacuum's step by 1 eV, or as much as its whole size."], "members": [{"member": "monoclinic (P2₁/c), (-111)", "note": "Its record lists doubts.", "r²SCAN+rVV10": -0.85, "r²SCAN": -0.85, "PBEsol": -0.84, "LDA": -0.83}, {"member": "tetragonal (P4₂/nmc), (101)", "note": "Its record lists doubts. With the dopants in the middle, the bonds of a face's layer change by 0.34 Å, though the film passes our mark, so the values that count from it include that rearrangement.", "r²SCAN+rVV10": -1.14, "r²SCAN": -1.14, "PBEsol": -1.08, "LDA": -1.08}], "agreement": {"margin": 0.05, "all methods": {"on_each_member's_sign": {"agree": 2, "disagree": 0}, "on_each_pair's_order": {"agree": 1, "disagree": 0}}, "r²SCAN against r²SCAN+rVV10": {"on_each_member's_sign": {"agree": 2, "disagree": 0}, "on_each_pair's_order": {"agree": 1, "disagree": 0}, "mean_difference": 0.0, "mean_absolute_difference_as_percent_of_the_mean_size": 0.0, "mean_absolute_difference_in_changes_between_members_as_percent_of_their_mean_size": 0.0}, "PBEsol against r²SCAN+rVV10": {"on_each_member's_sign": {"agree": 2, "disagree": 0}, "on_each_pair's_order": {"agree": 1, "disagree": 0}, "mean_difference": 0.035, "mean_absolute_difference_as_percent_of_the_mean_size": 3.5, "mean_absolute_difference_in_changes_between_members_as_percent_of_their_mean_size": 17.2}, "LDA against r²SCAN+rVV10": {"on_each_member's_sign": {"agree": 2, "disagree": 0}, "on_each_pair's_order": {"agree": 1, "disagree": 0}, "mean_difference": 0.04, "mean_absolute_difference_as_percent_of_the_mean_size": 4.0, "mean_absolute_difference_in_changes_between_members_as_percent_of_their_mean_size": 13.8}}}]}